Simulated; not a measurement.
{"formula": "RbK2AcI6", "space_group": "R3", "property": "electric field gradients and quadrupole couplings", "method": {"name": "r²SCAN+rVV10", "program": "dft", "known_error": "In our tests on 74 crystals, 83 quadrupole couplings of various elements lay typically 10% from the measured ones, and within 25% four times in five, though small ones can be far off."}, "notes": ["The gradients are for atoms at rest. Vzz is the tensor's principal value of largest size. A coupling is the size of eQVzz/h, for the isotope's tabulated quadrupole moment Q (Stone, IAEA, INDC(NDS)-0833, 2021). A site's number counts its element's sites in the structure's order.", "Spin–orbit coupling is left out, which can move the gradients at and beside I. In our tests it moved some heavy elements' by next to nothing, and Bi's in Bi₂Se₃ by over half.", "We haven't compared a gradient at Ac with measurement, so the known error doesn't cover it.", "The remaining notes are on the crystal's structure and ground state.", "The gap of a halide in r²SCAN+rVV10 is typically 25 to 35% too narrow, by our tests.", "With spin–orbit coupling a gap in r²SCAN+rVV10 is usually too narrow, so it needn't be nearer the real one than the gap without."], "values": {"sites": {"Rb": {"Vzz_1e21_V_per_m2": 1.48, "asymmetry": 0.0, "isotope": "87Rb", "quadrupole_coupling_size_MHz": 4.78, "highest_NQR_line_MHz": 2.39}, "K1": {"Vzz_1e21_V_per_m2": 0.34, "asymmetry": 0.0, "isotope": "39K", "quadrupole_coupling_size_MHz": 0.491, "highest_NQR_line_MHz": 0.245}, "K2": {"Vzz_1e21_V_per_m2": 0.4, "asymmetry": 0.0, "isotope": "39K", "quadrupole_coupling_size_MHz": 0.576, "highest_NQR_line_MHz": 0.288}, "Ac": {"Vzz_1e21_V_per_m2": -1.19, "asymmetry": 0.0}, "I1": {"Vzz_1e21_V_per_m2": 9.51, "asymmetry": 0.56, "Vzz_axis": "towards a neighbouring Ac", "isotope": "127I", "quadrupole_coupling_size_MHz": 158, "highest_NQR_line_MHz": 45.0}, "I2": {"Vzz_1e21_V_per_m2": 8.27, "asymmetry": 0.48, "Vzz_axis": "towards a neighbouring Ac", "isotope": "127I", "quadrupole_coupling_size_MHz": 138, "highest_NQR_line_MHz": 39.6}}}, "structure": {"cell": {"a": 8.782, "c": 22.731}, "sites": [["Rb", "3a", 0, 0, 0], ["K", "3a", 0, 0, 0.2019], ["K", "3a", 0, 0, 0.7178], ["Ac", "3a", 0, 0, 0.5154], ["I", "9b", 0.0363, 0.334, 0.1063], ["I", "9b", 0.0573, 0.6888, 0.2739]], "relaxed_in": "r²SCAN+rVV10", "starting_structure": "a calculated one from the Alexandria database"}, "ground_state": {"method": "r²SCAN+rVV10", "program": "dft", "energy_above_hull_meV_per_atom": 73, "magnetic_order": "none"}, "notes_on_the_results": {"notes": ["By Löwdin's projections, I1's p orbital along the axis of Vzz holds 1.78 electrons, and the two across it 1.87 each on average; I2's p orbital along the axis of Vzz holds 1.78 electrons, and the two across it 1.87 each on average. These counts move charge from anions to cations, so they compare only between sites with like neighbours, and to about 0.03 electron. In our tests an imbalance of under 0.2 electron followed the gradient poorly."]}, "run_times": {"this_property": ["r²SCAN+rVV10 single point with electric field gradients (10 atoms, 98 k-points): 99 s on 4 vCPUs (Intel Xeon).", "r²SCAN+rVV10 single point (10 atoms, 98 k-points): 2.2 min on 4 vCPUs (Intel Xeon).", "Together these used 16 vCPU-minutes."]}}